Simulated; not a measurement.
{"formula": "Zn2NiSbO6", "space_group": "P2_1/m", "property": "band gap", "method": {"name": "HSE06, without phonons or spin–orbit coupling, but for the values that name the coupling", "program": "dft", "known_error": "In our tests on 44 magnetic insulators of 3d metals, HSE06 missed the measured gap, mostly an edge of absorption, by 0.7 eV on average, and was usually too wide."}, "notes": ["Whether the gap is direct is judged in the zone of the magnetic cell, which is twice as large as the crystal's primitive cell and folds its bands.", "HSE06 can hold up moments and open a false gap in a compound that is really a metal, as many with one d electron or a mixed valence are.", "That is with the moments along c, and is only an estimate, since a magnet's band edges may be other states in the two methods.", "The remaining notes are on the crystal's structure and ground state.", "r²SCAN+U can choose the wrong magnetic order, or give one to a crystal that really has none."], "caution": "The crystal's structure or ground state is in some doubt; see the notes after the results.", "values": {"band_gap_eV": 1.28, "gap_type": "indirect", "least_direct_gap_eV": 1.47, "band_gap_with_spin_orbit_eV": 1.28, "sizes_of_the_largest_moments_within_atomic_spheres_μB": {"Ni": 1.0}}, "structure": {"cell": {"a": 5.186, "b": 7.522, "c": 5.219, "beta": 93.46}, "sites": [["Zn", "2e", 0.0174, 0.25, 0.5341], ["Zn", "2e", 0.5568, 0.25, 0.0203], ["Ni", "2a", 0, 0, 0], ["Sb", "2d", 0.5, 0, 0.5], ["O", "2e", 0.4152, 0.25, 0.6268], ["O", "2e", 0.9199, 0.25, 0.8941], ["O", "4f", 0.1895, 0.5698, 0.6642], ["O", "4f", 0.3204, 0.0624, 0.1674]], "relaxed_in": "r²SCAN+U (U = 2.4 eV on Ni)", "starting_structure": "a calculated one from the Alexandria database"}, "ground_state": {"method": "r²SCAN+U", "program": "dft", "energy_above_hull_meV_per_atom": 134, "band_gap_eV": 0.06, "band_gap_with_spin_orbit_eV": 0.07, "magnetic_order": "antiferromagnetic", "kind_of_order_is_decided_in_this_method": false}, "notes_on_the_results": {"notes": ["Spin–orbit coupling doesn't change the gap in r²SCAN+U on this structure, and so is taken not to change HSE06's.", "The coupling changes the ground state's gap by at most a third, and on average narrows its direct gaps by under a third of the least one, so the bands are taken not to be inverted by it.", "The remaining notes are on the crystal's structure and ground state.", "The magnetic order is undecided, since the lowest states are too close to rank with confidence.", "The ground state's band edges weren't searched for again with spin–orbit coupling, so its gap with that may be too wide."]}, "run_times": {"this_property": ["HSE06 single point with band energies, 3 runs (40 atoms, 3×3×3 k-mesh, spin-polarised): from 77 s (bands at 7 k-points) to 86 s (bands at 14 k-points) on 32 vCPUs (AMD EPYC), summing to 4.1 min."]}}